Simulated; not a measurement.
{"formula": "RuIrTe4", "space_group": "P2/m", "property": "optical response and colour of a metal", "method": {"name": "r²SCAN", "program": "dft", "known_error": "In our tests on 21 metals, its reflectance near 633 nm missed the measured one by 4 percentage points in the median, but by 19 to 28 in copper, TiN and AuAl₂, and in an earlier test by 38 in VN."}, "notes": ["The spectrum is that of independent particles, without local fields or spin–orbit coupling. The free electrons' damping isn't calculated, but taken as 0.1 eV. The transitions between bands are smeared by 0.1 eV, and their lifetimes, which would smooth peaks and dips, are left out.", "A reflectance is a flat surface's at normal incidence, and the colour is that of its mirror reflection in daylight. They and ε are means over polarisations. The film is free-standing and has that mean ε, and the sunlight is AM1.5G. The sphere is far smaller than the wavelength, and a value for a range is a mean over photon energy.", "The lowest plasmon is taken as the first energy at which ε₁ rises through zero with an ε₂ under 2, or under 5 if that zero is sharp. The strongest peak of energy loss can lie far higher. Over 8 eV ε₁ often grazes zero, so the plasmon can be many eV wide, and another zero could have counted. Its energy hasn't been tested against measurement."], "structure": {"cell": {"a": 5.428, "b": 4.076, "c": 6.445, "beta": 90.16}, "sites": [["Ru", "1a", 0, 0, 0], ["Ir", "1h", 0.5, 0.5, 0.5], ["Te", "2m", 0.2223, 0, 0.3651], ["Te", "2n", 0.274, 0.5, 0.8682]], "relaxed_in": "r²SCAN", "starting_structure": "a guess, made by putting other elements into another crystal's structure, and relaxing or resizing it with learned potentials"}, "values": {"unscreened_plasma_energy_of_free_electrons_eV": 3.13, "least_unscreened_plasma_energy_over_polarisations_eV": 2.93, "polarisation_of_plasmon_and_onset": "in the direction in which the crystal conducts best", "lowest_plasmon_eV": 19.58, "interband_onset_eV": null, "reflectance_percent": {"450 nm": 48, "550 nm": 47, "633 nm": 46, "650 nm": 45}, "permittivity_at_633_nm": {"ε1": 20, "ε2": 14}, "interband_ε2": {"0.5 eV": 12, "0.75 eV": 6.1, "1 eV": 4.7, "1.25 eV": 4.1, "1.5 eV": 8.3, "2 eV": 15, "3 eV": 20, "5 eV": 9.4}, "colour_CIELAB": {"L*": 74, "a*": -1, "b*": -1, "C*": 1}, "sunlight_absorbed_by_an_opaque_piece_percent": 57, "daylight_through_a_10_nm_film_percent": 22, "width_of_hyperbolic_range_eV": 0.0, "absorption_of_a_small_sphere_in_water_um2_per_um3": {"400 to 700 nm": 7.4, "700 to 1350 nm": 3.1}, "mean_interband_ε2_from_800_to_2500_nm": 6.3}, "ground_state": {"method": "r²SCAN", "program": "dft", "energy_above_hull_meV_per_atom": 58, "magnetic_order": "none"}, "notes_on_the_results": {"notes": ["The free electrons' plasma energy is 3.13 eV (3.4 at 25° from a, 3.0 along b and 2.9 at 25° from c). The plasmon is given for light polarised in the direction in which the crystal conducts best. That polarisation's ε₁ first rises through zero at 0.87 eV, but with an ε₂ of 6.5 that is too damped to count as a plasmon. The lowest zero that is sharp, or has little loss, is the plasmon at 19.58 eV.", "Up to 8 eV, the mean ε₂ of the transitions between bands has a local peak of 21 at 3.1 eV. For light polarised in the direction in which the crystal conducts best, the ε₂ of the transitions between bands is already over 1 at 0.3 eV, the lowest energy that is looked at, so no onset is given. A clear window, in which it stays under 1 just above the plasmon, is looked for only where the plasmon lies under 5 eV.", "At 633 nm, depending on the polarisation, the reflectance runs from 41 to 50%, a contrast of 8 points by the unrounded values.", "Between 0.5 and 5 eV, a small sphere of it in water absorbs with its most prominent peak at 0.81 eV, where its cross-section for each volume is 9.0 μm² per μm³ and ε is −3.4 + 7.0i for the polarisation that absorbs most. By 5 eV that cross-section has risen further, to 57. The sphere's plasmon needs ε₁ near −3.5 and a small ε₂.", "From 3.27 eV to 4.05 eV, ε₁ is negative for one polarisation and positive for another, and that is the widest of several such stretches. But to count as hyperbolic it has to be larger in size than ε₂ in both, and no such range is 0.05 eV wide. Within that stretch it comes nearest at 3.71 eV, where ε is −2.2 + 17i at 41° from a and 2.7 + 20i at 41° from c."]}, "run_times": {"this_property": ["r²SCAN single point with independent-particle optics (6 atoms, 400 k-points, 200-point k-mesh for the optics, 101 bands, k·p interpolation between the k-points): 68 s on 4 vCPUs (AMD EPYC)."]}}